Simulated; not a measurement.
{"formula": "Hf2SnC", "space_group": "P6_3/mmc", "property": "optical response and colour of a metal", "method": {"name": "r²SCAN", "program": "dft", "known_error": "In our tests on 21 metals, its reflectance near 633 nm missed the measured one by 4 percentage points in the median, but by 19 to 28 in copper, TiN and AuAl₂, and in an earlier test by 38 in VN."}, "notes": ["The spectrum is that of independent particles, without local fields or spin–orbit coupling. The free electrons' damping isn't calculated, but taken as 0.1 eV. The transitions between bands are smeared by 0.1 eV, and their lifetimes, which would smooth peaks and dips, are left out.", "A reflectance is a flat surface's at normal incidence, and the colour is that of its mirror reflection in daylight. They and ε are means over polarisations. The film is free-standing and has that mean ε, and the sunlight is AM1.5G. The sphere is far smaller than the wavelength, and a value for a range is a mean over photon energy.", "The lowest plasmon is taken as the first energy at which ε₁ rises through zero with an ε₂ under 2, or under 5 if that zero is sharp. The strongest peak of energy loss can lie far higher. Over 8 eV ε₁ often grazes zero, so the plasmon can be many eV wide, and another zero could have counted. Its energy hasn't been tested against measurement."], "values": {"unscreened_plasma_energy_of_free_electrons_eV": 5.27, "least_unscreened_plasma_energy_over_polarisations_eV": 3.88, "polarisation_of_plasmon_and_onset": "across c", "lowest_plasmon_eV": 18.11, "interband_onset_eV": null, "reflectance_percent": {"450 nm": 49, "550 nm": 46, "633 nm": 47, "650 nm": 47}, "permittivity_at_633_nm": {"ε1": 3.4, "ε2": 16}, "interband_ε2": {"0.5 eV": 19, "0.75 eV": 24, "1 eV": 22, "1.25 eV": 19, "1.5 eV": 17, "2 eV": 16, "3 eV": 16, "5 eV": 12}, "colour_CIELAB": {"L*": 74, "a*": 1, "b*": -2, "C*": 2}, "sunlight_absorbed_by_an_opaque_piece_percent": 46, "daylight_through_a_10_nm_film_percent": 28, "width_of_hyperbolic_range_eV": 0.0, "absorption_of_a_small_sphere_in_water_um2_per_um3": {"400 to 700 nm": 13, "700 to 1350 nm": 6.9}, "mean_interband_ε2_from_800_to_2500_nm": 21}, "structure": {"cell": {"a": 3.329, "c": 14.431}, "sites": [["Hf", "4f", "1/3", "2/3", 0.585], ["Sn", "2c", "1/3", "2/3", 0.25], ["C", "2a", 0, 0, 0]], "relaxed_in": "r²SCAN", "starting_structure": "a calculated one from the Materials Project"}, "ground_state": {"method": "r²SCAN", "program": "dft", "energy_above_hull_meV_per_atom": 0, "magnetic_order": "none"}, "notes_on_the_results": {"notes": ["The free electrons' plasma energy is 5.27 eV (5.8 across c and 3.9 along c). The plasmon is given for light polarised across c, where the crystal conducts best. That polarisation's ε₁ first rises through zero at 1.70 eV, but with an ε₂ of 19 that is too damped to count as a plasmon. The lowest zero that is sharp, or has little loss, is the plasmon at 18.11 eV.", "Up to 8 eV, the mean ε₂ of the transitions between bands has a local peak of 25 at 0.8 eV. For light polarised across c, the ε₂ of the transitions between bands is already over 1 at 0.3 eV, the lowest energy that is looked at, so no onset is given. A clear window, in which it stays under 1 just above the plasmon, is looked for only where the plasmon lies under 5 eV.", "At 633 nm, by axis, ε is 1.0 + 18i across c and 8.1 + 12i along c. Depending on the polarisation, it reflects 51% across c and 39% along c, a contrast of 12 points.", "The absorption of a small sphere of it in water has no strong, clear peak between 0.5 and 5 eV, but rises to 46 μm² per μm³ by 5 eV. The sphere's plasmon needs ε₁ near −3.5 and a small ε₂.", "From 2.92 eV to 5.14 eV, ε₁ is negative for one polarisation and positive for another, and that is the widest of several such stretches. But to count as hyperbolic it has to be larger in size than ε₂ in both, and no such range is 0.05 eV wide. Within that stretch it comes nearest at 4.56 eV, where ε is −2.5 + 9.2i across c and 6.4 + 13i along c."]}, "run_times": {"this_property": ["r²SCAN single point with independent-particle optics (8 atoms, 507 k-points, 62 empty bands): 10 min on 4 vCPUs (AMD EPYC)."]}}